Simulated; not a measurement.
{"material": "amorphous Si₅₅B₃₆Zr₉ oxide", "nominal_atomic_percent": {"B": 12.77, "O": 64.54, "Si": 19.5, "Zr": 3.19}, "how_its_cells_were_made": "The learned potential PET-MAD-S 1.6 cooled 6 melts of about 100 atoms (starting temperature 4200 to 4500 K) at 120 K/ps, with its pressure corrected to DFT's, to 45% of their starting temperature, and then to 300 K in a few ps. VASP, in r²SCAN+rVV10 without spin, then relaxed each glass's atoms and volume at 0 K. Springs kept the hot anions from pairing. So fast a quench leaves more disorder than a real glass has, and the composition may really crystallise or unmix.", "cell": "Number 4 of 6. One cell's values scatter about the glass's.", "atoms_in_the_cell": {"B": 12, "O": 64, "Si": 19, "Zr": 4}, "structure": {"method": "A learned potential's quench, last relaxed in r²SCAN+rVV10 by our DFT code.", "cubic_cell_side_angstrom": 11.331, "positions_angstrom": {"B": [[6.41, 4.44, 8.6], [4.0, 10.24, 0.99], [10.6, 1.42, 10.27], [6.22, 6.82, 4.99], [6.9, 0.6, 3.29], [1.58, 4.71, 1.52], [5.03, 2.15, 6.97], [0.96, 5.36, 5.55], [6.06, 10.43, 11.06], [2.48, 1.5, 5.2], [9.23, 0.78, 3.08], [10.67, 0.38, 8.07]], "O": [[9.03, 2.63, 6.29], [7.5, 4.37, 2.68], [4.44, 1.94, 10.49], [6.62, 7.9, 5.75], [5.13, 6.04, 5.27], [0.09, 4.52, 6.18], [9.57, 0.99, 4.38], [5.3, 10.67, 0.86], [0.08, 7.59, 2.47], [6.0, 11.23, 9.97], [3.55, 11.22, 8.98], [2.07, 8.64, 9.21], [10.79, 2.69, 10.72], [11.11, 10.19, 1.94], [2.83, 6.9, 11.11], [5.51, 10.2, 6.48], [5.03, 3.79, 0.93], [10.86, 0.34, 11.08], [0.41, 4.95, 2.17], [2.3, 0.71, 4.07], [3.67, 1.95, 2.18], [8.13, 7.28, 10.14], [6.89, 9.35, 11.0], [7.61, 0.4, 6.07], [7.0, 8.81, 8.27], [10.06, 1.22, 2.11], [10.1, 4.67, 8.54], [4.95, 3.88, 3.52], [3.5, 9.41, 0.03], [1.15, 5.66, 9.31], [7.01, 6.6, 3.89], [0.95, 8.66, 0.22], [0.46, 11.01, 8.35], [11.1, 6.82, 7.22], [3.25, 10.67, 2.04], [0.66, 6.07, 4.44], [3.33, 6.26, 8.72], [7.28, 3.76, 7.82], [8.9, 5.28, 6.34], [7.83, 6.67, 1.41], [6.13, 3.95, 9.85], [1.3, 1.02, 1.61], [1.52, 4.75, 0.15], [10.12, 0.27, 6.82], [2.72, 2.85, 5.05], [6.68, 1.96, 3.23], [6.07, 11.13, 4.02], [2.23, 5.61, 6.13], [2.42, 0.84, 6.4], [5.2, 1.47, 5.79], [4.57, 3.44, 6.98], [6.96, 3.8, 5.2], [9.7, 8.38, 0.63], [9.54, 5.91, 3.3], [10.12, 1.22, 8.99], [9.89, 5.8, 0.06], [5.49, 7.44, 9.93], [2.74, 4.45, 2.22], [1.99, 8.88, 6.63], [5.42, 1.54, 8.11], [4.68, 7.94, 7.49], [3.56, 4.34, 10.17], [5.88, 5.62, 8.13], [8.05, 0.14, 2.75]], "Si": [[8.05, 3.9, 6.41], [11.12, 6.13, 3.09], [4.05, 3.49, 2.16], [6.9, 8.26, 9.81], [2.35, 8.43, 10.8], [11.12, 8.7, 1.32], [2.62, 0.75, 2.51], [6.0, 8.74, 6.97], [6.58, 3.49, 3.66], [4.79, 0.8, 9.39], [4.85, 6.77, 8.6], [11.19, 0.37, 1.33], [7.98, 5.92, 2.83], [4.82, 3.49, 10.67], [9.07, 1.07, 5.91], [8.88, 7.04, 0.23], [6.09, 0.11, 5.61], [2.52, 5.57, 10.21], [10.36, 5.37, 7.11]], "Zr": [[10.96, 4.6, 10.29], [3.85, 4.46, 5.48], [1.68, 7.27, 7.66], [2.21, 10.6, 7.63]]}}, "density": {"method": "The volume that VASP's r²SCAN+rVV10 gave after the learned potential's quench.", "known_error": "It was 4% from the measured density (root mean square) in 45 oxide glasses and dense films.", "g_per_cm3": 2.34}, "thermal_conductivity": {"method": "Calculated by the harmonic theory of Allen and Feldman, in r²SCAN+rVV10 without spin, by our plane-wave PAW DFT code. That relaxed the cell's atoms again at its volume, to 0.003 eV/Å, and found its force constants by perturbation theory, at 500 eV and Γ. They were interpolated to 4×4×4 wavevectors, with the long-ranged forces of the Born charges. A mode's diffusivity sums its couplings to the others by the heat flux, and we gave that sum's delta function a Gaussian's standard deviation of 1.6 meV, which is four spacings of the lower half of the modes. The modes have Bose–Einstein statistics, and the structure is frozen at every temperature. Anharmonicity, the long free paths of sound waves, any electrons' heat and a film's interfaces are left out.", "known_error": "It usually reads low, and it failed its check on films. For about 55 bulk oxide glasses at room temperature, it gave a median 0.8 of the measured value, and 0.65 to 1.1 for eight in ten. About a quarter of those were measured as diffusivities, which we multiplied by our own heat capacities. For 19 oxide and nitride films the median was 0.8 too, but that range was 0.5 to 1.6, and it predicted the changes between one laboratory's films no better than assuming none. In–Zn and In–Ga–Zn oxides read 0.45 to 0.75, and no oxide of Hf or Zr could be checked. Other temperatures are nearly unchecked, and the cold values can be much lower still, as Si₃N₄'s was at 100 K.", "at_300_k_w_per_m_k": 0.675, "along_x_y_and_z_at_300_k_w_per_m_k": [0.645, 0.671, 0.708], "by_temperature_w_per_m_k": {"100 K": 0.353, "150 K": 0.474, "200 K": 0.561, "250 K": 0.625, "300 K": 0.675, "400 K": 0.746, "500 K": 0.794, "600 K": 0.826}}, "dielectric_response": {"method": "Perturbation theory in r²SCAN+rVV10 by our DFT code, on a shifted 2×2×2 mesh, with the ions' part from the harmonic modes at Γ. One soft mode can dominate that part in a cell.", "known_error": "These weren't themselves checked against measurements. In 356 oxide cells both constants were a median 2% above those of a method in VASP, whose static constant erred by about 25% against measured oxides. That one was 1.6 to 1.8 times too high for five of nine films with much La or Zr, and only 0.4 to 0.6 of the four highest measured constants, those of Nb₂O₅, SrTa₂O₆, LaLuO₃ and a bismuth borate.", "electronic_dielectric_constant": 2.3, "static_dielectric_constant": 4.55, "mean_born_charges_e": {"B": 2.34, "O": -1.69, "Si": 3.31, "Zr": 4.29}}, "run_times": ["r²SCAN+rVV10 relaxation, perturbation theory with a field and Allen–Feldman sums in our DFT code (99 atoms): 408 s on 16 vCPUs (AMD EPYC)."]}